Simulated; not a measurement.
{"formula": "CaCu6Ge2", "space_group": "P4/mmm", "property": "plasma frequency and Fermi velocity", "method": {"name": "r²SCAN", "program": "The DFT code and BoltzTraP2 26.3.1", "known_error": "In our tests on 28 metals, its plasma frequencies missed the measured ones by 13% in the median and were mostly too high, most of all in the magnets Fe and FeSn, at 1.7 and 2.6 times the measured."}, "notes": ["BoltzTraP2 interpolated the bands from 160 irreducible k-points. The sums over the Fermi surface are at 300 K, without spin–orbit coupling. The plasma frequency is Drude's, unscreened. All electrons are taken to have one mean free path λ, which isn't calculated. Correlations that make electrons heavier are left out."], "structure": {"cell": {"a": 4.101, "c": 7.878}, "sites": [["Ca", "1a", 0, 0, 0], ["Cu", "1b", 0, 0, 0.5], ["Cu", "1d", 0.5, 0.5, 0.5], ["Cu", "4i", 0, 0.5, 0.322], ["Ge", "2h", 0.5, 0.5, 0.1595]], "relaxed_in": "r²SCAN", "starting_structure": "a calculated one from the Alexandria database"}, "values": {"plasma_frequency_eV": 5.66, "rms_fermi_velocity_1e5_m_per_s": 8.16, "resistivity_times_mean_free_path_1e-16_ohm_m2": 12.9, "lowest_plasma_frequency_eV": 5.0, "highest_plasma_frequency_eV": 5.96, "resistivity_times_mean_free_path_along_best_axis_1e-16_ohm_m2": 11.4, "resistivity_times_mean_free_path_along_worst_axis_1e-16_ohm_m2": 17.4}, "ground_state": {"method": "r²SCAN", "program": "dft", "energy_above_hull_meV_per_atom": 48, "magnetic_order": "none"}, "notes_on_the_results": {"notes": ["The plasma frequency is 5.96 eV in the ab plane and 5.00 along c, with a root mean square of 5.66. On their own k-mesh, these sums have 0.27 states per eV and atom at the Fermi level.", "The resistivity times λ is 11.4 × 10⁻¹⁶ Ω m² in the ab plane and 17.4 along c, with a harmonic mean of 12.9."]}, "run_times": {"this_property": ["r²SCAN single point with band energies (9 atoms, 384 k-points, bands at 65 k-points): 19 s on 4 vCPUs (AMD EPYC).", "r²SCAN single point with band energies, 2 runs (9 atoms, 384 k-points): 8 s (bands at 160 k-points) and 16 s (bands at 320 k-points) on 16 vCPUs (AMD EPYC).", "BoltzTraP2, band interpolation and Boltzmann transport, 2 runs (9 atoms, 6 bands): 11 s (65 irreducible k-points) and 14 s (160 irreducible k-points) on 4 vCPUs (Intel Xeon).", "Together these used 9.3 vCPU-minutes."]}}